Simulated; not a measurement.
{"formula": "CrRh2Pd", "space_group": "P4/mmm", "property": "orbital make-up of the electronic states", "method": {"name": "r²SCAN, with Löwdin's projections of the states", "program": "our DFT code", "known_error": "In our tests on 61 crystals, our DFT code and VASP agreed within 0.05 eV on a centre and 1 point on a share nine times in ten, but another choice of orbitals often changes a share by 10 to 60% of itself, and typically moves a centre by 0.1 eV, or by 0.3 for an early metal's d and 0.7 for a metal's p."}, "notes": ["Our DFT code projects the states on free atoms' orbitals, made orthogonal by Löwdin's method, and our own script averages over energy, so counts and shares are approximate.", "A shell's centre is the mean energy of the middle 80% of its filled states, over all its element's atoms, and its marks are the means around their 10% and 90% points. Its count includes its share of the bonds, so a formally empty shell has one too.", "Energies are from the Fermi level, and states are counted down to −12 eV, or −17 for Cr 3d. A shell may have gaps between its marks, so its centre is a mean and needn't be a level. Weight in a distant band can pull a mark far out, and the centre too.", "Densities of states are of both spins, and are converged to about 5%, except beside narrow peaks and in dips. Those at the Fermi level are averaged over about 0.1 eV, so beside a steep edge they take in its tail.", "The rest of the states lies in shells that aren't named, such as most elements' outer s, or in no orbital, as between the atoms. Most metals' empty p shells aren't projected on, so their neighbours' counts and shares take in part of that weight.", "The remaining notes are on the crystal's structure and ground state.", "r²SCAN puts the magnetic metals Cr, Fe and Co too low in energy beside many of their compounds, so one that has been made can seem unstable, most of all where that element is among its competing phases.", "r²SCAN can give a metal moments that are too large, or that the real one lacks, and can choose the wrong order."], "values": {"filled_shells": {"Cr 3d": {"electrons_per_atom": 4.9, "centre_eV": -2.18, "lower_mark_eV": -4.5, "upper_mark_eV": -0.5}, "Rh 4d": {"electrons_per_atom": 8.3, "centre_eV": -2.72, "lower_mark_eV": -4.9, "upper_mark_eV": -0.6}, "Pd 4d": {"electrons_per_atom": 9.3, "centre_eV": -2.97, "lower_mark_eV": -5.0, "upper_mark_eV": -0.8}}, "states_at_the_fermi_level_per_eV_per_atom": 0.92, "mean_states_per_eV_per_atom_in_ranges_from_the_fermi_level": {"−1.5 to 0 eV": 1.51, "−0.3 to 0 eV": 1.09, "0 to 0.3 eV": 0.83, "0 to 1.5 eV": 0.77}, "shares_at_the_fermi_level_percent": {"Rh 4d": 55, "Pd 4d": 19, "Cr 3d": 16, "the rest": 10}, "states_at_the_fermi_level_per_eV_per_atom_of_its_element": {"Cr 3d": 0.59, "Rh 4d": 1.01, "Pd 4d": 0.7}}, "structure": {"cell": {"a": 2.695, "c": 7.618}, "sites": [["Cr", "1a", 0, 0, 0], ["Rh", "2h", 0.5, 0.5, 0.2344], ["Pd", "1b", 0, 0, 0.5]], "relaxed_in": "r²SCAN", "starting_structure": "a calculated one from the Alexandria database"}, "ground_state": {"method": "r²SCAN", "program": "our DFT code", "energy_above_hull_meV_per_atom": 64, "magnetic_order": "antiferromagnetic"}, "notes_on_the_results": {"notes": ["Within 1.5 eV of the Fermi level the density of states, per eV and atom and averaged over about 0.1 eV, is highest (1.83) at −1.15 eV. Within 1.5 eV of the Fermi level it is lowest (0.23) at the upper end of that range."]}, "run_times": {"this_property": ["Our DFT code, r²SCAN single point with density of states (8 atoms, 405 k-points, 2,601-point k-mesh for the density of states, spin-polarised): 17 s on 16 vCPUs (AMD EPYC)."]}}